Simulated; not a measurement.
{"formula": "MgRh2SnO6", "space_group": "R3", "property": "large polarons", "method": {"name": "r²SCAN, by Fröhlich's model and Feynman's solution of it, from the band masses, the Born charges and the vibrations at Γ", "program": "dft", "known_error": "In our tests on six simple semiconductors and halides, the electrons' coupling lay within 20% of the value that follows from measurements in five (listed by Devreese, arXiv:cond-mat/0004497) and was half of it in CuCl (whose measured phonon we took from memory), and holes, edges of d or f bands and compounds of Pb, Bi or Po weren't tested."}, "notes": ["Spin–orbit coupling is left out. Where an edge is made of the levels of Sn, other than s levels, it can change that carrier's mass severalfold, and the other values change with the mass.", "Masses are in electron masses, at the polar phonons' energy from each band edge, and α is the Fröhlich coupling. The model leaves out short-range forces, which can trap a carrier whatever its α.", "Here k is in the reciprocal vectors of the cell that is given.", "The remaining notes are on the crystal's structure and ground state.", "In our tests on compounds of Rh, Ir, Pd, Pt or Au with oxygen or a halogen, the gap in r²SCAN was typically 30 to 50% narrower than HSE06's, which may itself be too wide."], "structure": {"cell": {"a": 5.208, "c": 13.91}, "sites": [["Mg", "3a", 0, 0, 0], ["Rh", "3a", 0, 0, 0.2031], ["Rh", "3a", 0, 0, 0.7028], ["Sn", "3a", 0, 0, 0.5009], ["O", "9b", 0.0363, 0.6701, 0.2721], ["O", "9b", 0.0356, 0.3656, 0.7731]], "relaxed_in": "r²SCAN", "starting_structure": "a calculated one from the Alexandria database"}, "values": {"electron_frohlich_coupling": 0.846, "electron_polaron_binding_meV": 52, "electron_polaron_mass_m_e": 1.7, "hole_frohlich_coupling": null, "hole_polaron_binding_meV": null, "hole_polaron_mass_m_e": null, "mean_longitudinal_polar_phonon_meV": 61}, "ground_state": {"method": "r²SCAN", "program": "dft", "energy_above_hull_meV_per_atom": 19, "magnetic_order": "none"}, "notes_on_the_results": {"notes": ["ε∞ is 7.75 and ε₀ is 11.8, and 1/ε∞ − 1/ε₀, as a mean over directions, is 0.0439. The longitudinal polar modes that screen most lie between 27 and 82 meV. One mean stands for them only roughly.", "Electrons, at the zone-boundary point k = (0, 0.5, 1): the conductivity mass is 1.5, and α uses ⟨√m⟩² = 1.6. Summed over the polar modes, α is 0.85, and with a mean phonon of 61 meV the length √(ħ/2mω) is 6.3 Å. The polaron is bound by 52.1 meV, and its mass is 1.7. By direction and band, the masses run from about 1.1 to 3.8 or more, so one mass stands for them only roughly.", "Holes, at a point near k = (0.55, −0.37, 1.1): the conductivity mass is 2.6, and α uses ⟨√m⟩² = 2.9. Summed over the polar modes, α is 1.15, and with a mean phonon of 61 meV the length √(ħ/2mω) is 4.6 Å. The polaron is bound by 71.1 meV, and its mass is 3.2. By direction and band, the masses run from about 1.8 to 7.3 or more, so one mass stands for them only roughly. So heavy a carrier, with so short a length, may really be a small polaron, which this model doesn't describe. None of these numbers for the holes counts as a value, since in r²SCAN another valley at a point near k = (0.18, 0.22, 0.03), or a flat stretch of the band, lies within 0.05 eV of their edge, and the model leaves that out."]}, "run_times": {"this_property": ["r²SCAN DFPT Γ-point phonons, permittivity and Born charges with their ground state (10 atoms, 5×5×5 k-mesh, further k-points of its own for the field's response): 23 s on 16 vCPUs (AMD EPYC).", "r²SCAN single point with band energies, 5 runs (10 atoms, 98 k-points): from 13 s (bands at 15 k-points) to 44 s (bands at 189 k-points) on 4 vCPUs (Intel Xeon), summing to 1.8 min.", "r²SCAN single point with band energies (10 atoms, 98 k-points, bands at 393 k-points): 13 s on 16 vCPUs (AMD EPYC).", "Together these used 17 vCPU-minutes."]}}